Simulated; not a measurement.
{"formula": "InAl2CrS6", "space_group": "C2/c", "property": "phonon spectrum", "method": {"name": "harmonic phonons by finite displacements in r²SCAN", "program": "The DFT code for the forces and phonopy 4.13 for the interpolation, with our own scripts for the force constants and sums", "known_error": "In our tests of r²SCAN on magnetic insulators, mostly with a U, the highest optical frequency at Γ, without any longitudinal shift, was typically 1% from the measured one and at worst 35% (17 crystals), and the entropy, which lacks the spins' part, up to 22% too low (4)."}, "notes": ["The force constants are from frozen waves at 6 distinct wavevectors, on a superlattice that is at least 12 Å across.", "The LO–TO splitting is from Born charges and ε∞ found by perturbation theory with PBEsol+U, on the crystal as relaxed in PBEsol+U, with a U of 2.8 eV on Cr, so the longitudinal modes and the highest frequency are less sure than the rest.", "The optical frequencies at Γ are without the shift of the longitudinal modes.", "The sums over the modes are given whether or not the crystal survives to each temperature, and leave out anharmonicity, thermal expansion and the spins' part.", "An instability between the calculated wavevectors could be missed, as could a weak one to a uniform strain.", "The Debye temperature is that of a Debye spectrum with the same mean frequency, and can lie far from the usual one, which rests on the sound waves.", "The dispersion's lines are in the reciprocal axes of the conventional cell, and run from Γ up to the wave that doubles the primitive cell. A point with * is interpolated, which is least sure for the lowest branches, and can make a real mode imaginary. At ζ = 0 the longitudinal modes have their shift for that direction.", "Wavevectors q are in the reciprocal axes of the conventional cell.", "The remaining notes are on the crystal's structure and ground state.", "r²SCAN can choose the wrong magnetic order, or give one to a crystal that really has none."], "caution": "The crystal's structure or ground state is in some doubt; see the notes after the results.", "values": {"has_imaginary_modes": false, "highest_frequency_cm-1": 512, "optical_frequencies_at_gamma_cm-1": [66, 82, 85, 86, 87, 106, 108, 121, 122, 126, 131, 138, 139, 151, 157, 163, 167, 182, 195, 207, 209, 223, 226, 226, 229, 231, 238, 246, 248, 252, 262, 269, 275, 278, 286, 290, 297, 299, 303, 304, 311, 355, 358, 363, 365, 384, 409, 413, 417, 448, 452, 454, 457, 463, 469, 471, 474], "highest_longitudinal_frequency_at_gamma_cm-1": 512, "frequencies_at_zone_boundary_cm-1": {"q = (1/2, 1/2, 0)": [54, 61, 63, 64, 79, 86, 90, 97, 105, 108, 119, 123, 131, 132, 140, 144, 148, 155, 170, 174, 186, 188, 196, 207, 210, 216, 223, 224, 235, 238, 246, 256, 257, 266, 270, 274, 275, 282, 287, 289, 301, 303, 308, 313, 361, 362, 365, 368, 402, 407, 415, 428, 447, 454, 455, 456, 464, 466, 470, 507], "q = (1, 0, 0)": [61, 64, 67, 74, 79, 85, 92, 92, 97, 112, 117, 128, 135, 136, 144, 150, 151, 165, 166, 167, 175, 186, 203, 209, 211, 218, 224, 226, 227, 235, 245, 250, 251, 259, 266, 276, 277, 282, 286, 288, 292, 304, 311, 318, 365, 366, 371, 374, 395, 406, 410, 444, 446, 456, 456, 463, 464, 466, 480, 482], "q = (1/2, 1/2, 1/2)": [63, 74, 80, 82, 83, 89, 94, 96, 106, 109, 114, 123, 128, 134, 144, 146, 157, 157, 163, 169, 185, 197, 202, 204, 214, 218, 223, 230, 233, 233, 240, 244, 250, 259, 264, 265, 271, 284, 285, 286, 294, 294, 317, 320, 355, 366, 370, 373, 397, 400, 413, 414, 455, 456, 465, 466, 472, 474, 482, 483], "q = (0, 0, 1/2)": [66, 66, 72, 72, 82, 82, 94, 94, 110, 110, 124, 124, 130, 130, 137, 137, 156, 156, 165, 165, 181, 181, 200, 200, 222, 222, 228, 228, 233, 233, 239, 239, 259, 259, 272, 272, 278, 278, 288, 288, 292, 292, 321, 321, 359, 359, 370, 370, 400, 400, 406, 406, 459, 459, 465, 465, 469, 469, 487, 487], "q = (1, 0, 1/2)": [75, 75, 82, 82, 84, 84, 91, 91, 113, 113, 120, 120, 133, 133, 135, 135, 156, 156, 180, 180, 188, 188, 206, 206, 212, 212, 227, 227, 236, 236, 245, 245, 253, 253, 261, 261, 277, 277, 278, 278, 292, 292, 317, 317, 362, 362, 372, 372, 403, 403, 419, 419, 456, 456, 468, 468, 469, 469, 479, 479]}, "dispersion_cm-1": {"(ζ, 0, 0)": {"ζ = 0": [0, 0, 0, 66, 82, 86, 87, 100, 106, 108, 121, 123, 126, 131, 139, 139, 151, 157, 163, 170, 182, 195, 207, 209, 223, 226, 226, 229, 231, 238, 246, 248, 252, 262, 269, 275, 278, 286, 290, 297, 299, 303, 304, 311, 355, 358, 363, 365, 409, 413, 417, 440, 448, 452, 456, 457, 464, 469, 471, 474], "ζ = 1/2*": [43, 45, 69, 72, 82, 85, 89, 94, 104, 108, 113, 128, 130, 131, 137, 144, 150, 165, 165, 171, 185, 189, 194, 215, 216, 220, 222, 225, 236, 238, 240, 252, 252, 264, 265, 276, 280, 283, 290, 291, 293, 305, 307, 314, 361, 365, 365, 368, 401, 410, 414, 442, 446, 454, 455, 462, 463, 465, 474, 484], "ζ = 1": [61, 64, 67, 74, 79, 85, 92, 92, 97, 112, 117, 128, 135, 136, 144, 150, 151, 165, 166, 167, 175, 186, 203, 209, 211, 218, 224, 226, 227, 235, 245, 250, 251, 259, 266, 276, 277, 282, 286, 288, 292, 304, 311, 318, 365, 366, 371, 374, 395, 406, 410, 444, 446, 456, 456, 463, 464, 466, 480, 482]}, "(0, ζ, 0)": {"ζ = 0": [0, 0, 0, 66, 82, 85, 87, 91, 106, 108, 121, 122, 131, 131, 138, 139, 151, 157, 163, 167, 182, 195, 207, 210, 223, 226, 227, 229, 231, 238, 246, 248, 252, 262, 275, 275, 286, 290, 290, 297, 299, 303, 304, 311, 357, 358, 363, 365, 384, 409, 413, 417, 448, 453, 454, 457, 463, 469, 471, 512], "ζ = 1/2*": [43, 56, 66, 77, 79, 83, 85, 87, 109, 112, 115, 126, 126, 131, 136, 145, 150, 153, 172, 174, 183, 191, 200, 207, 214, 215, 226, 227, 235, 236, 245, 250, 254, 265, 269, 275, 278, 286, 287, 294, 298, 303, 305, 313, 360, 364, 368, 368, 388, 407, 410, 438, 447, 453, 455, 456, 463, 468, 470, 507], "ζ = 1": [61, 64, 67, 74, 79, 85, 92, 92, 97, 112, 117, 128, 135, 136, 144, 150, 151, 165, 166, 167, 175, 186, 203, 209, 211, 218, 224, 226, 227, 235, 245, 250, 251, 259, 266, 276, 277, 282, 286, 288, 292, 304, 311, 318, 365, 366, 371, 374, 395, 406, 410, 444, 446, 456, 456, 463, 464, 466, 480, 482]}, "(0, 0, ζ)": {"ζ = 0": [0, 0, 0, 66, 82, 85, 86, 87, 108, 112, 121, 123, 126, 131, 138, 139, 151, 157, 163, 169, 182, 195, 207, 209, 224, 226, 226, 229, 232, 238, 246, 248, 252, 262, 269, 275, 278, 287, 290, 298, 299, 303, 311, 314, 355, 358, 363, 369, 387, 409, 413, 417, 448, 452, 457, 457, 469, 471, 474, 492], "ζ = 1/4*": [46, 46, 67, 76, 77, 85, 87, 90, 107, 118, 118, 125, 126, 131, 132, 140, 141, 161, 165, 169, 182, 186, 196, 218, 220, 221, 226, 232, 232, 233, 245, 252, 256, 261, 262, 269, 278, 280, 294, 294, 297, 299, 314, 318, 356, 364, 365, 368, 390, 407, 409, 412, 451, 459, 460, 464, 468, 469, 476, 492], "ζ = 1/2": [66, 66, 72, 72, 82, 82, 94, 94, 110, 110, 124, 124, 130, 130, 137, 137, 156, 156, 165, 165, 181, 181, 200, 200, 222, 222, 228, 228, 233, 233, 239, 239, 259, 259, 272, 272, 278, 278, 288, 288, 292, 292, 321, 321, 359, 359, 370, 370, 400, 400, 406, 406, 459, 459, 465, 465, 469, 469, 487, 487]}}, "density_of_states": {"bin_width_cm-1": 40, "percent_of_modes": [0, 7, 11, 11, 9, 12, 12, 11, 1, 7, 5, 12, 2]}, "mean_frequency_cm-1": 252, "mean_frequency_by_element_cm-1": {"In": 117, "Al": 327, "Cr": 221, "S": 255}, "debye_temperature_of_the_mean_frequency_K": 484, "widest_gap_cm-1": 28, "branch_groups": [{"branches": 44, "range_cm-1": [0, 325], "kinetic_energy_percent": {"S": 61, "In": 14, "Cr": 13, "Al": 13}}, {"branches": 4, "range_cm-1": [353, 374], "kinetic_energy_percent": {"S": 88}}, {"branches": 12, "range_cm-1": [384, 512], "kinetic_energy_percent": {"Al": 52, "S": 48}}], "zero_point_energy_meV_per_atom": 46.9, "vibrational_free_energy_meV_per_atom": {"50 K": 47, "100 K": 44, "200 K": 31, "298 K": 9, "600 K": -99, "1000 K": -300}, "vibrational_entropy_J_per_K_mol_atoms": {"50 K": 2.0, "100 K": 7.1, "200 K": 17.5, "298 K": 25.6, "600 K": 41.7, "1000 K": 54.2}, "isochoric_heat_capacity_J_per_K_mol_atoms": {"50 K": 4.3, "100 K": 11.0, "200 K": 18.7, "298 K": 21.6, "600 K": 24.0, "1000 K": 24.6}, "isochoric_specific_heat_at_298_K_J_per_g_K": 0.524, "mean_on_site_force_constant_N_per_m": {"In": 126, "Al": 201, "Cr": 170, "S": 148}, "rms_displacement_along_one_axis_at_298_K_Å": {"In": 0.095, "Al": 0.087, "Cr": 0.077, "S": 0.095}, "rms_displacement_along_one_axis_at_0_K_Å": {"In": 0.04, "Al": 0.051, "Cr": 0.042, "S": 0.052}, "rms_displacement_by_axis_at_298_K_Å": {"In": {"a": 0.102, "b": 0.092, "c": 0.088}, "Al": {"a": 0.085, "b": 0.088, "c": 0.087}, "Cr": {"a": 0.081, "b": 0.077, "c": 0.075}, "S": {"a": 0.101, "b": 0.093, "c": 0.088}}}, "structure": {"cell": {"a": 11.897, "b": 10.916, "c": 6.349, "beta": 101.59}, "sites": [["In", "4e", 0, 0.2294, 0.25], ["Al", "8f", 0.1922, 0.0933, 0.8007], ["Cr", "4e", 0, 0.5888, 0.25], ["S", "8f", 0.1096, 0.4198, 0.1169], ["S", "8f", 0.1253, 0.2649, 0.6251], ["S", "8f", 0.1334, 0.0753, 0.1112]], "relaxed_in": "r²SCAN", "starting_structure": "a calculated one from the Alexandria database"}, "ground_state": {"method": "r²SCAN", "program": "dft", "energy_above_hull_meV_per_atom": 45, "magnetic_order": "ferromagnetic", "kind_of_order_is_decided_in_this_method": false}, "notes_on_the_results": {"notes": ["The zone's boundary is listed only where a wave doubles the cell. The softest mode there has 47% of its kinetic energy on In, 33% on S and 11% on Al. In moves furthest.", "The forces are those of its calculated ferromagnetic order at 0 K.", "The remaining notes are on the crystal's structure and ground state.", "The magnetic order is undecided, since the lowest states are too close to rank with confidence.", "The gap depends on the order: in r²SCAN and on the same k-points, another state, with opposed spins and no net moment, has a gap that is 0.07 eV wider.", "Without a U, the gap in r²SCAN of a compound with moments on an open d shell can be several times too narrow."]}, "run_times": {"this_property": ["r²SCAN single point, 142 runs (spin-polarised): from 17 s (20 atoms, 64 k-points) to 1.9 min (40 atoms, 32 k-points) on 16 vCPUs, summing to 2.6 h.", "PBEsol+U single point (20 atoms, 30 k-points, spin-polarised): 31 s on 4 vCPUs (Intel Xeon).", "PBEsol+U single point, 2 runs (20 atoms, spin-polarised): 13 s (96 k-points) and 25 s (108 k-points) on 16 vCPUs (Intel Xeon).", "PBEsol+U relaxation (20 atoms, 48 k-points, spin-polarised, 6 steps): 21 s on 16 vCPUs (Intel Xeon).", "PBEsol+U single point with band energies, 3 runs (20 atoms, 108 k-points, spin-polarised): from 28 s (bands at 115 k-points) to 39 s (bands at 58 k-points) on 16 vCPUs (Intel Xeon), summing to 1.7 min.", "PBEsol+U DFPT permittivity and Born charges with their ground state (20 atoms, 60 k-points, further k-points of its own for the field's response, spin-polarised): 2.6 min on 16 vCPUs (Intel Xeon).", "phonopy, phonon spectrum and thermal properties from given force constants (20 atoms): 10 s on 4 vCPUs (Intel Xeon).", "phonopy, phonon density of states from given force constants (20 atoms): 4 s on 4 vCPUs (Intel Xeon).", "phonopy, phonon dispersion from given force constants (20 atoms): 2 s on 4 vCPUs (Intel Xeon).", "Together these used 43 vCPU-hours."]}}